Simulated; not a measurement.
{"formula": "Hf2NiRuSb2", "space_group": "I-42d", "property": "surface energy and band edges", "of": {"face": "(1 1 0)", "termination": "Hf2NiRuSb2, with Hf2NiRuSb2 at 2.19 Å beneath it as cut"}, "method": {"name": "r²SCAN on a slab, with HSE06 for the band edges that are marked so", "program": "dft", "known_error": "In our tests on ten faces, ionisation energies were on average 0.4 eV off in HSE06 and 0.8 in r²SCAN, and up to 1.1 and 1.7 too low (MgO), and seven faces' affinities 0.3 and 0.4 eV off on average, and up to 0.9 and 1.2; the surface energy is untested."}, "notes": ["The slab has no spin, so any moment that Ni would take up at the face is left out.", "The band edges are the crystal's own, and leave out the face's states in the gap.", "The slab is bare and stoichiometric. A learned potential (PET-OMat) chose its cut and starting positions, from which r²SCAN relaxed it, with its middle held. A reconstruction may have been missed.", "The values leave out spin–orbit coupling."], "caution": "The crystal's structure or ground state is in some doubt; see the notes after the results.", "values": {"surface_energy_J_per_m2": 1.77, "ionisation_energy_eV": 4.15, "electron_affinity_eV": 3.57, "ionisation_energy_hse06_eV": 4.22, "electron_affinity_hse06_eV": 3.46, "gap_at_face_eV": 0.28, "empty_surface_states_below_conduction_bottom_eV": 0.3, "tensile_surface_stress_averaged_over_directions_N_per_m": 1.6, "outer_atoms_move_out_from_slab_middle_A": {"Sb": 0.16, "Hf": -0.12, "Ni": -0.18, "Ru": -0.13}}, "structure": {"cell": {"a": 6.184, "c": 12.343}, "sites": [["Hf", "8d", 0.2479, 0.25, 0.125], ["Ni", "4a", 0, 0, 0], ["Ru", "4b", 0, 0, 0.5], ["Sb", "8d", 0.7551, 0.25, 0.125]], "relaxed_in": "r²SCAN", "starting_structure": "a calculated one from the Open Quantum Materials Database", "slab": {"atoms": 60, "thickness_A": 21.9, "surface_cell": {"a": 7.56, "b": 7.56, "gamma": 109.4}}}, "ground_state": {"method": "r²SCAN", "program": "dft", "energy_above_hull_meV_per_atom": 0, "magnetic_order": "none"}, "notes_on_the_results": {"notes": ["The band edges in HSE06 rest on its gap for the crystal, of 0.76 eV. In our tests on eight semiconductors of Ru or Ir, HSE06's gaps were 0.3 eV wider than measured on average, and r²SCAN's were the nearer in six.", "The cut breaks 14.8 Hf–Sb (3.05 to 3.14 Å), 3.7 Hf–Ni (2.67 Å), 3.7 Hf–Ru (2.68 Å), 3.7 Ni–Sb (2.66 Å) and 3.7 Ru–Sb (2.69 Å) bonds per nm², for the two new faces together.", "The remaining notes are on the crystal's structure and ground state.", "Without spin–orbit coupling, a narrow gap in r²SCAN of a compound of Sb, Te, Hg or Tl can be too wide as well as too narrow."]}, "run_times": {"this_property": ["The learned potential PET-OMat, first guess at the structure, which DFT may not use (12 atoms): 10 s on 4 vCPUs (AMD EPYC).", "The learned potential PET-OMat, screening and relaxations of candidate slabs, 4 runs (at most 128 atoms): from 28 s (1 face) to 3.4 min (12 faces) on 16 vCPUs, summing to 5.8 min.", "r²SCAN relaxation in a fixed cell, 14 runs (cell with vacuum): from 49 s (24 atoms, 16 k-points, 6 steps) to 6.9 min (36 atoms, 36 k-points, 7 steps) on 16 vCPUs (Intel Xeon), summing to 33 min.", "r²SCAN single point, 24 runs: from 16 s (24 atoms, 12 k-points, cell with vacuum) to 9.9 min (36 atoms, 72 k-points, cell with vacuum) on 16 vCPUs, summing to 61 min.", "r²SCAN single point, 5 runs: from 23 s (12 atoms, 128 k-points) to 83 s (12 atoms, 140 k-points) on 4 vCPUs (Intel Xeon), summing to 4.8 min.", "r²SCAN single point with band energies, 2 runs (cell with vacuum): 8.3 min (60 atoms, 16 k-points, bands at 20 k-points) and 12 min (72 atoms, 36 k-points, bands at 14 k-points) on 16 vCPUs (Intel Xeon).", "r²SCAN single point with band energies (12 atoms, 75 k-points, bands at 1 k-point): 18 s on 4 vCPUs (Intel Xeon).", "HSE06 single point with band energies (12 atoms, 75 k-points, bands at 3 k-points): 34 s on 16 vCPUs (AMD EPYC).", "HSE06 single point, 5 runs (cell with vacuum): from 2.8 min (24 atoms, 12 k-points) to 17 min (48 atoms, 8 k-points) on 16 vCPUs (Intel Xeon), summing to 32 min.", "Together these used 41 vCPU-hours.", "These runs were for 6 cuts of its faces together."]}}